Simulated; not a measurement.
{"formula": "NiAu2Te2", "space_group": "Ibam", "property": "magnetic ground state among collinear orders", "method": {"name": "r²SCAN", "program": "dft", "known_error": "On metals of V to Ni other than oxides and halides in our tests, it told rightly whether a magnet has a net moment or is an antiferromagnet in 82 of 96, made strong magnets' net moments 14% too large on average, and gave moments to 13 of 22 that have no magnetic order. Its competing phases and elements may have used any of our builds. Put on one zero, their energies agreed within 0.13 meV per atom in nine of ten, but about one magnetic run in fifty ended in another state."}, "notes": ["The moments are spins alone, and a site's is that within a sphere whose radius is about 0.4 of its atom's shortest bond.", "The values with spin–orbit coupling rest on a further run, with no atom moved and the spins started along c. All the others leave it out.", "Plain r²SCAN's moments in the antiferromagnetic metals that we tested were about right where the measured ones are large, but 1 to 2 μB too high where those are about 2 μB or less. Plain r²SCAN also gives moments, small or large, to many metals that have no magnetic order."], "caution": "Some of these results are doubtful; see the notes after them.", "structure": {"cell": {"a": 6.096, "b": 11.606, "c": 5.932}, "sites": [["Ni", "4a", 0, 0, 0.25], ["Au", "8j", 0.212, 0.3789, 0], ["Te", "8j", 0.2509, 0.1325, 0]], "relaxed_in": "r²SCAN", "starting_structure": "a calculated one from the Alexandria database"}, "values": {"magnetic_order": "antiferromagnetic", "kind_of_order_is_decided_in_this_method": false, "net_moment_μB_per_formula_unit": 0.0, "site_moments_μB": {"Ni": [0.21, -0.21]}, "with_spin_orbit": {"sizes_of_spin_moments_μB": {"Ni": 0.18}}, "without_it_on_the_same_k_points": {"sizes_of_spin_moments_μB": {"Ni": 0.23}}, "list_of_orders": [{"order": "the ground state's order (spins opposed in all of the Ni–Ni pairs at 6.10 Å and half at 6.54 Å)", "energy_meV_per_magnetic_atom": -1.4}, {"order": "no moments", "energy_meV_per_magnetic_atom": 0}]}, "ground_state": {"method": "r²SCAN", "program": "dft", "energy_above_hull_meV_per_atom": 126}, "notes_on_the_results": {"notes": ["By their coarse meshes of k-points, the list's energies can be several meV off.", "The magnetic order is undecided, since the lowest states are too close to rank with confidence. The values are for one of them. Spins are parallel out to 5.93 Å, and opposed in all of the Ni–Ni pairs at 6.10 Å and in half at 6.55 Å. The spins form alternating (110) layers, 5.4 Å apart. Only some starts reach its moments, and DFT often gives such a metal moments that the real one lacks, so this one's may not be real.", "This is the lowest state found from ten collinear starts. The list's distances and energies, per Ni, are from rougher runs with fewer k-points, on the structure relaxed from parallel spins. With the two compared states relaxed and with the full k-points, this state lies 1.4 meV per Ni below the state without moments."]}}